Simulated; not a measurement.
{"formula": "CaYCuTe3", "space_group": "P2_1/m", "property": "Seebeck coefficient against doping and temperature", "of": {"carriers": "holes"}, "method": {"name": "Boltzmann equation at a constant relaxation time, on r²SCAN's bands with spin–orbit coupling and without rVV10", "program": "The DFT code and BoltzTraP2 26.3.1", "known_error": "In our tests on 18 doped crystals with gaps under 1 eV in r²SCAN, it missed 76 measured coefficients by 24 μV/K in the median, and nine in ten by under 100. Our checks add no k-points between the lines that a note describes, so a value can occasionally be off by several times what they show, above all where many bands cross near an edge, as in a supercell."}, "notes": ["The undoped values hang on the gap, and the coefficient above all on the assumption that electrons and holes have the same relaxation time. At 300 K they hold only for a perfect crystal, since a real one's defects can outnumber so few carriers.", "Each mass is that of one parabolic band with as many holes and the same conductivity or Seebeck coefficient. Those are of the holes alone, and count the undoped crystal's own among them.", "While one sign of carrier conducts, the coefficient depends on how the relaxation time changes with energy, and not on its length. The second set of values has scattering in proportion to the density of states, which in doped crystals missed measurements by more, nearly always falling short, and sometimes had the wrong sign.", "The highest power factor is sought among the dopings of 10¹⁷ to 10²¹ per cm³ that give the coefficient the carriers' own sign, and leave the Fermi level within 0.5 eV of the gap.", "Doping only moves the Fermi level in the static crystal's bands, which is crude at 10²¹ per cm³. Phonon drag and polarons are left out, and whether the crystal can be so doped or so heated isn't calculated.", "The remaining notes are on the crystal's structure and ground state.", "r²SCAN+rVV10 puts Cu's and Ag's filled d levels too high, so such a compound's gap is typically 0.6 to 1.1 eV too narrow, and can close."], "caution": "Some of these results are doubtful; see the notes after them.", "values": {"net_doping_per_cm3": [1e+18, 1e+19, 1e+20, 1e+21], "seebeck_coefficient_microvolt_per_K": {"300 K": [476, 284, 126, 23], "600 K": [356, 381, 197, 48], "900 K": [-59, 252, 238, 73]}, "seebeck_coefficient_with_scattering_by_density_of_states_microvolt_per_K": {"300 K": [400, 209, 62, 15], "600 K": [184, 308, 139, 28], "900 K": [-225, 73, 184, 41]}, "seebeck_coefficient_by_axis_microvolt_per_K": {"best conducting": {"300 K": [483, 291, 133, 12], "600 K": [424, 387, 201, 33], "900 K": [37, 302, 236, 57]}, "second": {"300 K": [459, 266, 104, 63], "600 K": [147, 360, 181, 100], "900 K": [-329, 79, 247, 121]}, "third": {"300 K": [445, 252, 88, 77], "600 K": [165, 335, 181, 108], "900 K": [438, 148, 246, 136]}}, "conductivity_over_relaxation_time_1e18_per_ohm_m_s": {"300 K": [0.05, 0.49, 4.3, 25], "600 K": [0.055, 0.4, 3.7, 25], "900 K": [0.37, 0.47, 3.3, 23]}, "conductivity_over_relaxation_time_by_axis_1e18_per_ohm_m_s": {"best conducting": {"300 K": [0.11, 1.1, 10, 61], "600 K": [0.12, 0.96, 9.0, 58], "900 K": [0.71, 1.1, 7.9, 53]}, "second": {"300 K": [0.029, 0.28, 2.2, 11], "600 K": [0.031, 0.2, 1.7, 13], "900 K": [0.34, 0.25, 1.5, 13]}, "third": {"300 K": [0.0075, 0.071, 0.49, 3.1], "600 K": [0.01, 0.046, 0.37, 3.4], "900 K": [0.047, 0.088, 0.35, 3.6]}}, "undoped_seebeck_coefficient_microvolt_per_K": {"300 K": -172, "600 K": -124, "900 K": -106}, "undoped_seebeck_coefficient_with_scattering_by_density_of_states_microvolt_per_K": {"300 K": -241, "600 K": -287, "900 K": -252}, "undoped_seebeck_coefficient_by_axis_microvolt_per_K": {"best conducting": {"300 K": 20, "600 K": 2, "900 K": -13}, "second": {"300 K": -708, "600 K": -452, "900 K": -346}, "third": {"300 K": 796, "600 K": 527, "900 K": 455}}, "undoped_conductivity_over_relaxation_time_1e18_per_ohm_m_s": {"300 K": 0.00011, "600 K": 0.043, "900 K": 0.38}, "undoped_conductivity_over_relaxation_time_by_axis_1e18_per_ohm_m_s": {"best conducting": {"300 K": 0.00021, "600 K": 0.081, "900 K": 0.71}, "second": {"300 K": 0.00011, "600 K": 0.042, "900 K": 0.38}, "third": {"300 K": 1.9e-05, "600 K": 0.0054, "900 K": 0.043}}, "undoped_carriers_of_each_sign_per_cm3": {"300 K": 920000000000000.0, "600 K": 4e+17, "900 K": 3.9e+18}, "fermi_level_below_the_valence_band_top_eV": {"300 K": [-0.07, -0.01, 0.08, 0.3], "600 K": [-0.21, -0.1, 0.04, 0.3], "900 K": [-0.27, -0.2, -0.01, 0.28]}, "conductivity_mass_in_electron_masses": {"300 K": [0.57, 0.58, 0.66, 1.1], "600 K": [0.7, 0.71, 0.76, 1.1], "900 K": [0.83, 0.83, 0.87, 1.2]}, "seebeck_mass_in_electron_masses": {"300 K": [0.88, 0.9, 1.0, 0.75], "600 K": [0.99, 0.99, 1.0, 0.81], "900 K": [0.98, 0.98, 0.97, 0.84]}, "highest_power_factor_over_relaxation_time_1e10_W_per_m_K2_s": {"300 K": 6.8, "600 K": 15, "900 K": 21}, "doping_at_that_power_factor_per_cm3": {"300 K": 1e+20, "600 K": 2e+20, "900 K": 2e+20}, "seebeck_coefficient_at_that_power_factor_microvolt_per_K": {"300 K": 120, "600 K": 161, "900 K": 170}, "gap_of_these_bands_eV": 0.51}, "structure": {"cell": {"a": 8.533, "b": 4.222, "c": 9.896, "beta": 102.46}, "sites": [["Ca", "2e", 0.1953, 0.25, 0.2737], ["Y", "2e", 0.6775, 0.25, 0.1677], ["Cu", "2e", 0.073, 0.25, 0.579], ["Te", "2e", 0.0748, 0.25, 0.8493], ["Te", "2e", 0.5844, 0.25, 0.8435], ["Te", "2e", 0.7567, 0.25, 0.4793]], "relaxed_in": "r²SCAN+rVV10", "starting_structure": "a calculated one from the Alexandria database"}, "ground_state": {"method": "r²SCAN+rVV10", "program": "dft", "energy_above_hull_meV_per_atom": 18, "magnetic_order": "none"}, "notes_on_the_results": {"notes": ["The undoped crystal's own electrons and holes change the coefficient by 10 μV/K or more up to 10¹⁸ per cm³ at 600 K and up to 10¹⁹ at 900 K, and the second set's often at heavier doping and lower temperature too. Those values, of which some even have their sign reversed, hang on the gap, and on giving electrons and holes the same relaxation time. r²SCAN usually makes a gap too narrow. HSE06 gives these bands a gap of 0.92 eV.", "The bands have a gap of 0.51 eV, against a gap of 0.61 eV without spin–orbit coupling.", "Within 0.3 eV of their top, the valence bands have maxima at Γ (one valley) and at Γ (one valley, 0.26 eV lower).", "The sums count the calculated bands' states within 1.2 eV of the band edges, with BoltzTraP2's limit on the Fermi function's argument (fd._FD_XMAX) set to 60. For the second set, our script finds the mean squared velocity at each energy in bins of 0.005 meV, on up to eight randomly shifted k-meshes.", "BoltzTraP2 interpolated the bands from 439 k-points that symmetry leaves distinct, and misses further points near the edges by about 1 meV. The crystal's lattice planes lie up to 9.7 Å apart, so each k-point near a band edge was put on a line of 12 across the zone, at right angles to those planes. As a check, the sums were repeated with lines of half as many, and with a Fourier series that is smoother from one line to the next, each time with other random shifts. That changes the given tables of Seebeck coefficients and conductivities by 1% or less, with a coefficient's size taken as at least 86 μV/K and at most 500.", "The values without an axis are for grains of all orientations side by side. In so low a symmetry the axes are the conductivity's principal ones, which are found anew at each doping and temperature. It can conduct under 5% as well along the third as it does at best, so the coefficient there is of little use, and a few carriers of the other sign can set it."]}, "run_times": {"this_property": ["r²SCAN single point, 2 runs (12 atoms): 14 s (30 k-points) and 27 s (120 k-points) on 4 vCPUs (AMD EPYC).", "r²SCAN single point with band energies (12 atoms, 72 k-points, bands at 120 k-points): 20 s on 16 vCPUs (AMD EPYC).", "r²SCAN single point with band energies (12 atoms, 72 k-points, bands at 11 k-points): 25 s on 4 vCPUs (AMD EPYC).", "r²SCAN+SOC single point with band energies, 3 runs (12 atoms, 60 k-points): from 20 s (bands at 39 k-points) to 55 s (bands at 152 k-points) on 16 vCPUs (AMD EPYC), summing to 2.0 min.", "r²SCAN+SOC single point with band energies (12 atoms, 60 k-points, bands at 181 k-points): 3.5 min on 16 vCPUs (Intel Xeon).", "BoltzTraP2, band interpolation and Boltzmann transport, 3 runs (12 atoms, 8 bands): from 12 s (439 irreducible k-points) to 13 s (352 irreducible k-points) on 4 vCPUs (AMD EPYC), summing to 38 s.", "BoltzTraP2, band interpolation and search for valleys (12 atoms, 8 bands, 264 irreducible k-points): 3 s on 4 vCPUs (Intel Xeon).", "Together these used 1.7 vCPU-hours."]}}